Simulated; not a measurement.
{"formula": "Tl2TeBr6", "space_group": "P4/mnc", "property": "relaxed structure and ground state", "method": {"name": "r²SCAN-L", "program": "VASP 6.6.1", "in_general": "The crystal is relaxed with density functional theory in VASP, a plane-wave PAW code, using r²SCAN-L, a meta-GGA functional that takes the density's Laplacian in place of the orbitals' kinetic energy, with spin. DFT starts from a learned potential's guess (PET-MAD or PET-OMat) where that lies near the starting structure, and from the starting structure too where the guess goes far. A few collinear magnetic orders are tried wherever a moment survives, and the relaxation keeps the starting symmetry unless such an order lowers it. All this is at 0 K, for perfectly ordered crystals, without zero-point energy, spin–orbit coupling, a Hubbard U or long-range dispersion forces. VASP gives the energies, forces and stresses, and our own optimiser moves the atoms and the cell, with the stress corrected for the finite cutoff. With moments it converges badly in VASP at these settings. In our tests on 16 small magnets a tenth of its runs failed, and only four crystals had a result after four or more hours on 16 CPUs. Four elements that it doesn't take here converged in it to energies that seem too low by over 0.1 eV per atom, and a compound could do the same.", "caveats": ["Spin–orbit coupling, which is left out, may narrow this gap. In our tests on 202 insulators with thallium, pooled over methods from PBE and r²SCAN to hybrids and G₀W₀, it took 0.15 eV off the gap in the median, and up to 1.0.", "In our tests this functional took one or more elements, which it isn't run on, to energies that seem too low by over 0.1 eV per atom. A compound could do the same."]}, "structure": {"cell": {"a": 7.416, "c": 11.122}, "sites": [["Tl", "4d", 0, 0.5, 0.25], ["Te", "2a", 0, 0, 0], ["Br", "4e", 0, 0, 0.2454], ["Br", "8h", 0.2028, 0.3052, 0]], "relaxed_in": "r²SCAN-L", "starting_structure": "a measured one from the Crystallography Open Database", "before_relaxation": {"space_group": "P4/mnc", "cell": {"a": 7.468, "c": 10.682}, "sites": [["Tl", "4d", 0, 0.5, 0.25], ["Te", "2a", 0, 0, 0], ["Br", "4e", 0, 0, 0.255], ["Br", "8h", 0.2292, 0.2883, 0]]}}, "values": {"volume_Å3_per_atom": 33.98, "density_g_per_cm3": 5.52, "formation_energy_eV_per_atom": -0.69, "band_gap_eV": 2.16, "least_direct_gap_eV": 2.33, "magnetic_order": "none"}, "measured": ["Measured at an unlisted temperature: a = 7.468 Å and c = 10.682 Å (Journal of Alloys and Compounds 367, 115, 2004; COD 1533512). The relaxed volume is 2.7% larger. In the measured cell, the relaxed fractional coordinates put every atom within 0.24 Å of its measured place."], "notes_on_the_results": {"notes": ["Relaxed Tl₂TeBr₆: space group P4/mnc, 18 atoms in the primitive cell, 33.98 Å³ per atom, 5.52 g/cm³", "Neighbours: Tl has 8 Br (4 at 3.48 and 4 at 3.71 Å) [distorted TlBr₈ cube; 4 more Br at 4.21 Å]. Te has 6 Br (4 at 2.72 and 2 at 2.73 Å) [TeBr₆ octahedron]. Br1 has 1 Te at 2.73 Å and 4 Tl at 3.71 Å. Br2 has 1 Te at 2.72 Å and 2 Tl at 3.48 Å.", "DFT ends in this structure both from the starting structure and from a learned potential's guess.", "Formation energy: −0.690 eV per atom, from hcp Tl (space group P6_3/mmc), trigonal Te (space group P3_121) and solid Br₂ (space group Cmce).", "Magnetism: no moments survive from a start with parallel spins.", "Band gap (r²SCAN-L): 2.16 eV, indirect, from M to R. The least direct gap is 2.33 eV, at R. Spin–orbit coupling, which is left out, may narrow this gap. In our tests on 202 insulators with thallium, pooled over methods from PBE and r²SCAN to hybrids and G₀W₀, it took 0.15 eV off the gap in the median, and up to 1.0."]}, "run_times": {"this_calculation": ["VASP, r²SCAN-L single point, 2 runs (18 atoms, 8 k-points, spin-polarised, light settings): 6.7 to 15 min each on 4 vCPUs (AMD EPYC).", "The learned potential PET-OMat, finite-difference Hessian to precondition DFT's relaxation, 3 runs (18 atoms): 9 to 11 s each on 4 vCPUs (AMD EPYC), summing to 31 s.", "VASP, r²SCAN-L relaxation, 3 runs (18 atoms): from 14 min (36 k-points, 3 steps) to 31 min (8 k-points, 5 steps) on 16 vCPUs (AMD EPYC), summing to 68 min.", "VASP, r²SCAN-L single point with band energies (18 atoms, 18 k-points, bands at 49 k-points): 15 min on 16 vCPUs (AMD EPYC).", "Together these used 24 vCPU-hours."]}}